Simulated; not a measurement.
{"formula": "AlN", "space_group": "P6_3mc", "property": "point defect", "of": {"defect": "interstitial Co"}, "method": {"name": "r²SCAN supercell at one k-point, searched from several starting structures in PBEsol, corrected for its size, and set against HSE06's band edges, with the energies of the states that are stable or nearly so from a larger supercell of 156 atoms", "program": "VASP 6.6.1, with our DFT code for the band edges and the permittivity, and pydefect 0.10.1 for the correction", "known_error": "Twenty-nine levels of Ti to Cu, nearly all in tetrahedral semiconductors, were 0.2 eV from measured ones on average, but both in gaps of over 3.5 eV were 0.8 too high; formation energies were 0.5 eV off for Schottky and Frenkel pairs, nearly all in halides, and a like calculation of neutral oxygen vacancies was 0.8 eV off; those tests had no larger supercell."}, "notes": ["Charges from +3 to −3 were calculated, in a supercell of 64 atoms whose images lie 9.6 Å apart. There, at one mean-value k-point, away from Γ, VASP relaxed 28 defect structures with PBEsol, and then, with r²SCAN, the best at each charge that the defect held. A relaxation stops, often at its first step in the second functional, once it is predicted to gain under 4 meV more in the first or 8 meV in the second, and that gain is counted. One that runs out of steps may have up to 50 meV left. The size correction (after Kumagai and Oba) uses a static permittivity of 7.7 to 9.1 by axis.", "The remaining notes are on the crystal's structure and ground state.", "The gap in r²SCAN is typically 20 to 30% too narrow, by our tests."], "caution": "Some of these results are doubtful; see the notes after them.", "values": {"host_band_gap_eV": 5.6, "stable_charges": [3, 2, 1, 0, -1], "further_charges_may_be_stable": true, "transition_levels": [{"charges": "+3/+2", "above_valence_band_eV": 0.76, "below_conduction_band_eV": 4.84}, {"charges": "+2/+1", "above_valence_band_eV": 1.42, "below_conduction_band_eV": 4.18}, {"charges": "+1/0", "above_valence_band_eV": 4.16, "below_conduction_band_eV": 1.44}, {"charges": "0/-1", "above_valence_band_eV": 4.66, "below_conduction_band_eV": 0.94}], "formation_energy_with_fermi_level_at_valence_band_top_eV": {"+3": 0.09, "+2": 0.85, "+1": 2.27, "0": 6.43, "-1": 11.09, "-2": 17.17}, "formation_energy_with_fermi_level_in_mid_gap_eV": 5.07, "growth_for_these_energies": {"favours_the_defect": "most", "chemical_potentials_from_elements_at_0_K_eV": {"Co": 0.0}, "in_equilibrium_with": ["elemental Co"]}, "unpaired_electrons": {"+3": 0, "+2": null, "+1": 2, "0": 1, "-1": 0}, "capture_of_a_carrier": {"charge_before": 0, "captures": "hole", "zero_phonon_line_eV": 4.16, "relaxation_energy_eV": 1.3, "mean_phonon_energy_meV": 59, "huang_rhys_factor": 22.1, "classical_barrier_to_nonradiative_capture_eV": 1.58, "emission_peak_if_radiative_eV": 2.86, "emission_width_at_300_K_eV": 0.72}}, "structure": {"cell": {"a": 3.107, "c": 4.979}, "sites": [["Al", "2b", "1/3", "2/3", 0], ["N", "2b", "1/3", "2/3", 0.3816]], "relaxed_in": "r²SCAN", "starting_structure": "a measured one from the Crystallography Open Database"}, "ground_state": {"method": "r²SCAN", "program": "our DFT code", "energy_above_hull_meV_per_atom": 0, "magnetic_order": "none"}, "notes_on_the_results": {"notes": ["Aligned by the mean electrostatic potential, HSE06's valence-band top lies 0.67 eV below r²SCAN's, and its conduction-band bottom 0.02 eV above r²SCAN's, whose gap is 4.91 eV with the supercell's settings. Unless it is said below, a deep level stays put while those edges move, so its depth changes by that edge's shift.", "With r²SCAN, VASP also relaxed the states that are stable or nearly so in a larger supercell, of 156 atoms whose images lie 12.3 Å apart, and corrected them likewise. That changed their energies by −0.15 eV at +3, −0.10 eV at +2, −0.05 eV at +1, −0.01 eV at 0 and −0.05 eV at −1. The results include those changes, while the structures, the relaxation that follows a capture and any other state's energy are the first cell's. Counting from the valence-band top, the first cell alone gave (+3/+2) at 0.71 eV; (+2/+1) at 1.37 eV; (+1/0) at 4.12 eV; (0/−1) at 4.69 eV.", "At a charge of +3, it has 6 N at 2.03 to 2.11 Å and 3 Al at 2.20 Å. At a charge of +2, with three unpaired electrons and 82% of the atoms' spin on one Co, it has 6 N at 1.99 to 2.34 Å and 3 Al at 2.26 Å. At a charge of +1, with two unpaired electrons and 87% of the atoms' spin on one Co, it has 6 N at 2.06 to 2.35 Å and 6 Al at 2.21 to 2.44 Å. At a charge of 0, with one unpaired electron and 88% of the atoms' spin on one Co, it has 3 N at 1.88 to 1.99 Å and 3 Al at 2.15 to 2.25 Å. At a charge of −1, it has 3 N at 1.96 Å and 6 Al at 2.12 to 2.37 Å.", "At a charge of 0 the defect can capture a hole from the valence-band top, which frees 4.16 eV. The atoms then move, by 4.4 amu^½ Å in mass-weighted distance, and give 1.30 eV to phonons, so the emission peaks at 2.86 eV. Of that relaxation, 0.27 eV is the correction for the cell's size, mostly for the ions' polarisation beyond it. The motion and its forces are only those within the cell. By the forces that set off that motion, the phonons' mean energy is 59 meV, and so the Huang–Rhys factor is 22. That makes the band 0.65 eV wide at half its height in the cold, and 0.72 eV at 300 K. The two states' parabolas cross 1.6 eV up, which is the classical barrier to capture without light. Any error in HSE06's gap passes into these energies. Stiff modes rule the phonons' mean energy, so the Huang–Rhys factor is a lower bound. This isn't the light of a transition within Co's own d or f shells, which wasn't calculated. In our tests in GaN, this method's emission peaks were 0.15 to 0.9 eV too low.", "Where Co has a partly filled d or f shell, its levels are less sure, since r²SCAN misplaces such a shell. The spin isn't settled, since in the first supercell, with one unpaired electron the charge of +2 lies only about 0.02 eV higher than with three.", "With the Fermi level at the valence-band top, the formation energy is 23.50 eV at a charge of −3. By these runs that charge is never stable, and in a larger cell the defect may not keep it.", "The size correction reaches 3.0 eV in the first supercell, so the energy at a charge of +3 and +2 is less sure. No charge more positive than +3 was calculated, though it may reach one, so a level may be missing, and the formation energy too high. Only its likeliest places were calculated, so a lower one may have been missed. Only the nearest neighbours are listed, so longer bonds may be left out. HSE06 often makes so wide a gap too narrow, by a few tenths of an eV or, in the widest, by over 2 eV, so levels may lie further from one edge or both than is given, and one just inside the true gap may be missed. The edges' error also passes into the formation energies of charged states, and of those with a shallow or localised carrier.", "The functionals r²SCAN, HSE06 and DD-RSH-CAM agree that this defect can turn positive (a donor level) or negative (an acceptor level), but not on its charges: in r²SCAN and HSE06 it is stable at a charge of +3, +2, +1, 0 and −1; in DD-RSH-CAM at +2, +1 and −2. A level counts here however deep it is, and needn't dope the crystal. Further charges may be stable in r²SCAN and DD-RSH-CAM. Of the levels that can be compared, (+2/+1) differs most: r²SCAN, HSE06 and DD-RSH-CAM put it 25%, 25% and 45% of the way up their gaps, and differ by 20% of the gap. These results aren't independent: each hybrid starts from r²SCAN's structures and spins and tries no other charge, and r²SCAN takes HSE06's band edges.", "Across a series of dopants between the atoms in this crystal, r²SCAN, HSE06 and DD-RSH-CAM mostly agree on the trend of the levels that all three give as values. Among 12 dopants, 110 pairs of those levels have the same charges and lie at least 5% of the gap apart in some functional, and all three put 99 of these pairs in the same order. That leaves out any level that one of them doesn't settle, on which they may agree less. On whether a dopant can turn positive, negative, both or neither anywhere in the gap, they agree for 7 of the 10 whose stable charges all three give.", "The remaining notes are on the crystal's structure and ground state.", "Only estimates put some other structures of this formula higher, so one may still be lower. They rest partly on a stored DFT result in our DFT code's r²SCAN, and partly on structures that a learned potential relaxed, and DFT didn't."]}, "run_times": {"this_property": ["Our DFT code, r²SCAN single point (4 atoms, 320 k-points): 4 s on 4 vCPUs (AMD EPYC).", "Our DFT code, HSE06 single point (4 atoms, 144 k-points): 3 s on 16 vCPUs (AMD EPYC).", "Our DFT code, r²SCAN single point with band energies (4 atoms, 600 k-points, bands at 4 k-points): 4 s on 4 vCPUs (AMD EPYC).", "Our DFT code, r²SCAN DFPT Γ-point phonons, permittivity and Born charges with their ground state (4 atoms, 320 k-points, further k-points of its own for the field's response): 8 s on 4 vCPUs (Intel Xeon).", "pydefect, finite-size charge corrections, 40 runs: 2 to 3 s each on 4 vCPUs, summing to 96 s.", "Its runs, timed or not, include those on the perfect crystal, and any on an element, but not those behind its hull of competing phases."]}}